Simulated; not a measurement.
{"formula": "ZrMn6Si6", "space_group": "P6/mmm", "property": "relaxed structure and formation energy", "method": {"name": "r²SCAN", "program": "dft", "known_error": "On magnetic metals in our tests, it missed measured formation enthalpies by 0.08 eV per atom and volumes by 2% on average. Its competing phases and elements may have used any of our builds. Put on one zero, their energies agreed within 0.13 meV per atom in nine of ten, but about one magnetic run in fifty ended in another state."}, "notes": ["A learned potential took the relaxation's first steps, and DFT finished it. No distortion of lower symmetry was looked for, except any that an order of spins or orbitals brings, so the crystal may be unstable against one.", "The hull is built from a list of measured and predicted phases of these elements, in the same method. Most of those were relaxed by a learned potential and then loosely by DFT, which in a few left the potential's cell as it was.", "In our tests the cohesive energies of 22 transition metals missed by 0.4 eV per atom on average, and a compound carries its elements' errors in proportion.", "The states at the Fermi level are averaged over about 0.1 eV.", "A label such as Si1 counts that element's sites, in the structure's order.", "The formation energy is relative to ω-Zr (lower in r²SCAN than its usual form), antiferromagnetic δ-Mn (lower in r²SCAN than its usual form) and diamond Si.", "Our list of phases has no other structure of this formula, so none was compared.", "r²SCAN can give a metal moments that are too large, or that the real one lacks, and can choose the wrong order."], "values": {"formation_energy_eV_per_atom": -0.442, "energy_above_hull_meV_per_atom": 3, "cohesive_energy_eV_per_atom": 4.52, "band_gap_eV": 0.0, "states_at_fermi_level_per_eV_per_atom": 0.23, "unenhanced_sommerfeld_coefficient_mJ_per_K2_per_mol_of_atoms": 0.54, "density_g_per_cm3": 5.8, "volume_Å3_per_atom": 12.98, "magnetic_order": "antiferromagnetic", "kind_of_order_is_decided_in_this_method": true, "net_moment_μB_per_formula_unit": 0.0, "dimensions_of_bonding": 3, "is_polar": false, "nearest_neighbours_Å": {"Si–Si": 2.43, "Mn–Si": 2.44, "Zr–Si": 2.72}, "neighbours": {"Zr": "8 Si (2 at 2.72 and 6 at 2.87 Å) and 12 Mn at 3.17 Å", "Mn": "6 Si (4 at 2.44 and 2 at 2.60 Å), 4 Mn at 2.49 Å and 2 Zr at 3.17 Å [distorted icosahedron]", "Si1": "6 Mn at 2.44 Å, 3 Si at 2.87 Å and 3 Zr at 2.87 Å", "Si2": "6 Mn at 2.44 Å and 3 Si at 2.87 Å", "Si3": "1 Si at 2.43 Å, 6 Mn at 2.60 Å and 1 Zr at 2.72 Å"}, "lowest_mixture_of_other_formulas": [{"formula": "MnSi", "space_group": "P2_13", "share_of_atoms": 0.538, "formation_energy_eV_per_atom": -0.332, "structure_is_from": "the Materials Project"}, {"formula": "Mn5Si3", "space_group": "P6_3/mcm", "share_of_atoms": 0.308, "formation_energy_eV_per_atom": -0.378, "structure_is_from": "the Materials Project"}, {"formula": "ZrSi", "space_group": "Cmcm", "share_of_atoms": 0.154, "formation_energy_eV_per_atom": -0.98, "structure_is_from": "the Materials Project"}], "energy_above_that_mixture_meV_per_atom": 3}, "structure": {"cell": {"a": 4.973, "c": 7.876}, "sites": [["Zr", "1a", 0, 0, 0], ["Mn", "6i", 0.5, 0, 0.2499], ["Si", "2c", "1/3", "2/3", 0], ["Si", "2d", "1/3", "2/3", 0.5], ["Si", "2e", 0, 0, 0.3458]], "relaxed_in": "r²SCAN", "before_relaxation": {"source": "a calculated one, made by putting other elements into a structure from the Materials Project or the Crystallography Open Database and relaxing it with the learned potential PET-OMat", "space_group": "P6/mmm", "cell": {"a": 4.963, "c": 7.865}, "sites": [["Zr", "1a", 0, 0, 0], ["Mn", "6i", 0.5, 0, 0.2497], ["Si", "2c", "1/3", "2/3", 0], ["Si", "2d", "1/3", "2/3", 0.5], ["Si", "2e", 0, 0, 0.3467]]}}, "notes_on_the_results": {"notes": ["The relaxed crystal is itself among the listed phases, one built by analogy with a form of ZrMn₆Ge₆."]}, "run_times": {"relaxation_and_ground_state": ["The learned potential PET-OMat, first guess at the structure, which DFT may not use (13 atoms): 12 s on 4 vCPUs (Intel Xeon).", "r²SCAN single point, 10 runs (13 atoms): from 5 s (75 k-points, spin-polarised) to 47 s (800 k-points, spin-polarised) on 4 vCPUs, summing to 3.4 min.", "r²SCAN single point, 16 runs (spin-polarised): from 8 s (26 atoms, 192 k-points, light settings) to 99 s (13 atoms, 320 k-points, light settings) on 16 vCPUs (AMD EPYC), summing to 6.0 min.", "r²SCAN relaxation (13 atoms, 320 k-points, spin-polarised, 6 steps): 18 s on 4 vCPUs (AMD EPYC).", "r²SCAN relaxation, 3 runs (spin-polarised): from 10 s (13 atoms, 320 k-points, 6 steps) to 84 s (26 atoms, 128 k-points, 7 steps) on 16 vCPUs (AMD EPYC), summing to 1.9 min.", "r²SCAN single point with band energies (26 atoms, 400 k-points, bands at 87 k-points, spin-polarised): 65 s on 16 vCPUs (AMD EPYC).", "Together these used 2.7 vCPU-hours."]}}